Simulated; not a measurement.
{"formula": "LiCdCoF6", "space_group": "C2/c", "property": "phonon spectrum", "method": {"name": "harmonic phonons by finite displacements in r²SCAN+U", "program": "Our DFT code for the forces and phonopy 4.13 for the dynamical matrices, with our own scripts for the force constants, their interpolation and the sums", "known_error": "In our tests of r²SCAN, 11 of 136 crystals with a measured structure had an imaginary mode, and in 7 crystals whose lowest mode was at 20i to 73i cm⁻¹, VASP's lay within 9 cm⁻¹ of it. Those tests had phonopy's usual interpolation, and not this one, which hasn't been tested against measurement. It's least sure for the softest sound waves, which it can make too stiff or too soft, above all in layers, chains or molecules."}, "notes": ["The force constants are from frozen waves at 6 distinct wavevectors, on a superlattice that is at least 10 Å across.", "The LO–TO splitting is from Born charges and ε∞ found by perturbation theory in our DFT code with PBEsol+U, on the crystal as relaxed in PBEsol+U, with a U of 3.32 eV on Co, so the longitudinal modes and the highest frequency are less sure than the rest.", "The zone's boundary is listed only where a wave doubles the cell.", "A negative frequency is an imaginary one.", "Wavevectors q are in the reciprocal axes of the conventional cell. After ≡ comes the shortest equivalent one.", "The remaining notes are on the crystal's structure and ground state.", "In our tests on five chlorides and bromides, the gap in r²SCAN with a U was up to 1.5 eV too narrow. We have tested no fluoride, whose gap may be several eV too narrow.", "r²SCAN+U can choose the wrong magnetic order, or give one to a crystal that really has none.", "With a U, an order of the d orbitals can distort a crystal far more than it really does."], "caution": "Some of these results are doubtful; see the notes after them.", "values": {"has_imaginary_modes": true, "most_imaginary_frequency_cm-1": -76, "most_imaginary_at": "Γ", "highest_frequency_cm-1": 595, "optical_frequencies_at_gamma_cm-1": [-76, -32, 94, 99, 101, 105, 112, 117, 131, 133, 139, 144, 152, 152, 156, 198, 207, 208, 214, 217, 218, 233, 249, 258, 267, 268, 275, 275, 287, 317, 324, 326, 329, 332, 337, 338, 348, 379, 391, 397, 399, 400, 415, 463, 466, 468, 481, 495, 541, 543, 594], "frequencies_at_zone_boundary_cm-1": {"q = (1, 0, 0) ≡ (0, 1, 0)": [-69, 51, 67, 69, 88, 96, 105, 107, 110, 112, 116, 124, 132, 135, 142, 165, 170, 171, 178, 189, 196, 220, 222, 231, 240, 259, 259, 261, 269, 281, 284, 287, 291, 296, 317, 327, 366, 375, 375, 385, 387, 394, 396, 398, 415, 434, 474, 478, 503, 504, 506, 537, 550, 570], "q = (0, 0, 1/2)": [-55, -55, 52, 52, 57, 57, 78, 78, 125, 125, 135, 135, 141, 141, 143, 143, 150, 150, 204, 204, 214, 214, 217, 217, 241, 241, 265, 265, 268, 268, 284, 284, 328, 328, 329, 329, 332, 332, 344, 344, 386, 386, 398, 398, 406, 406, 472, 472, 474, 474, 542, 542, 594, 594], "q = (1/2, 1/2, 1/2)": [-30, 70, 77, 79, 80, 87, 98, 100, 102, 103, 127, 134, 140, 154, 161, 164, 184, 186, 189, 202, 205, 206, 224, 225, 244, 247, 263, 266, 271, 276, 281, 283, 298, 302, 309, 313, 331, 334, 379, 379, 389, 390, 404, 416, 438, 449, 469, 471, 489, 490, 537, 543, 547, 550], "q = (1/2, 1/2, 0)": [49, 57, 71, 73, 92, 96, 103, 107, 108, 118, 126, 128, 133, 136, 163, 173, 177, 181, 194, 195, 201, 216, 225, 226, 236, 258, 259, 261, 269, 276, 280, 288, 296, 304, 305, 315, 326, 337, 372, 386, 388, 391, 409, 418, 432, 435, 462, 477, 498, 507, 514, 537, 548, 565], "q = (1, 0, 1/2) ≡ (0, 1, 1/2)": [63, 63, 81, 81, 84, 84, 92, 92, 104, 104, 115, 115, 135, 135, 158, 158, 174, 174, 181, 181, 205, 205, 231, 231, 244, 244, 268, 268, 278, 278, 281, 281, 292, 292, 322, 322, 368, 368, 384, 384, 387, 387, 395, 395, 435, 435, 465, 465, 498, 498, 540, 540, 551, 551]}, "dispersion_cm-1": {"(ζ, 0, 0)": {"ζ = 0": [-76, 0, 0, 0, 23, 94, 99, 101, 105, 112, 117, 131, 133, 139, 144, 152, 156, 165, 198, 207, 208, 214, 217, 218, 233, 249, 258, 267, 268, 275, 276, 293, 317, 324, 326, 329, 332, 337, 348, 356, 379, 391, 397, 400, 415, 439, 463, 466, 481, 482, 541, 543, 572, 594], "ζ = 1/2*": [48, 70, 75, 80, 81, 89, 99, 101, 105, 119, 120, 124, 145, 147, 157, 169, 171, 188, 195, 198, 204, 214, 227, 236, 239, 248, 256, 263, 267, 276, 286, 287, 291, 306, 317, 320, 328, 332, 374, 375, 391, 400, 401, 403, 428, 448, 457, 480, 494, 496, 525, 543, 545, 565], "ζ = 1": [-69, 51, 67, 69, 88, 96, 105, 107, 110, 112, 116, 124, 132, 135, 142, 165, 170, 171, 178, 189, 196, 220, 222, 231, 240, 259, 259, 261, 269, 281, 284, 287, 291, 296, 317, 327, 366, 375, 375, 385, 387, 394, 396, 398, 415, 434, 474, 478, 503, 504, 506, 537, 550, 570]}, "(0, ζ, 0)": {"ζ = 0": [-76, -32, 0, 0, 0, 94, 101, 103, 105, 112, 117, 131, 133, 144, 152, 152, 156, 159, 198, 207, 208, 214, 217, 218, 233, 249, 258, 267, 275, 275, 277, 287, 317, 324, 326, 329, 337, 338, 346, 352, 379, 396, 397, 399, 400, 447, 463, 466, 468, 495, 541, 543, 574, 594], "ζ = 1/2*": [-32, 42, 60, 83, 86, 91, 92, 96, 106, 111, 118, 132, 134, 138, 156, 157, 163, 167, 185, 192, 212, 216, 230, 236, 243, 243, 249, 264, 270, 273, 277, 284, 302, 309, 318, 333, 339, 344, 362, 367, 384, 389, 400, 405, 423, 432, 467, 479, 485, 493, 541, 545, 556, 572], "ζ = 1": [-69, 51, 67, 69, 88, 96, 105, 107, 110, 112, 116, 124, 132, 135, 142, 165, 170, 171, 178, 189, 196, 220, 222, 231, 240, 259, 259, 261, 269, 281, 284, 287, 291, 296, 317, 327, 366, 375, 375, 385, 387, 394, 396, 398, 415, 434, 474, 478, 503, 504, 506, 537, 550, 570]}, "(0, 0, ζ)": {"ζ = 0": [-76, -31, 0, 0, 0, 94, 99, 104, 112, 117, 131, 131, 133, 139, 144, 152, 152, 156, 198, 208, 208, 214, 217, 218, 233, 249, 258, 267, 268, 275, 282, 293, 324, 326, 326, 329, 332, 337, 338, 348, 379, 391, 397, 399, 400, 415, 463, 466, 479, 481, 541, 543, 586, 594], "ζ = 1/4*": [-70, -38, 27, 28, 41, 77, 82, 106, 117, 124, 131, 133, 135, 141, 144, 145, 153, 154, 200, 207, 210, 214, 217, 218, 235, 247, 260, 267, 268, 276, 277, 290, 326, 327, 328, 329, 332, 336, 340, 347, 381, 390, 397, 399, 401, 412, 466, 469, 477, 479, 541, 542, 589, 595], "ζ = 1/2": [-55, -55, 52, 52, 57, 57, 78, 78, 125, 125, 135, 135, 141, 141, 143, 143, 150, 150, 204, 204, 214, 214, 217, 217, 241, 241, 265, 265, 268, 268, 284, 284, 328, 328, 329, 329, 332, 332, 344, 344, 386, 386, 398, 398, 406, 406, 472, 472, 474, 474, 542, 542, 594, 594]}}, "density_of_states": {"bin_width_cm-1": 40, "percent_of_modes": [1, 6, 12, 10, 8, 9, 11, 8, 6, 8, 6, 4, 4, 5, 2], "percent_imaginary": 0.5}, "mean_frequency_cm-1": null, "zero_point_energy_meV_per_atom": null, "vibrational_entropy_J_per_K_mol_atoms": null, "isochoric_heat_capacity_J_per_K_mol_atoms": null}, "structure": {"cell": {"a": 5.112, "b": 8.707, "c": 9.604, "beta": 90.04}, "sites": [["Li", "4e", 0, 0.3305, 0.25], ["Cd", "4a", 0, 0, 0], ["Co", "4e", 0, 0.6662, 0.25], ["F", "8f", 0.1451, 0.4938, 0.8618], ["F", "8f", 0.1698, 0.1846, 0.8625], ["F", "8f", 0.1853, 0.1737, 0.3622]], "relaxed_in": "r²SCAN+U (U = 2.3 eV on Co)", "starting_structure": "a calculated one from the Materials Project"}, "ground_state": {"method": "r²SCAN+U", "program": "our DFT code", "energy_above_hull_meV_per_atom": 9, "magnetic_order": "antiferromagnetic"}, "notes_on_the_results": {"notes": ["For the interpolation, each force constant, apart from the dipoles' part, which is summed by Ewald's method, is shared among its pair's periodic images, with weights that fall as the seventh power of their distance, and the shares are then adjusted to meet Born and Huang's conditions of rotational invariance and zero stress. That leaves the modes at the superlattice's own wavevectors as they were calculated.", "There are imaginary modes at 4 of the 6 wavevectors that were calculated. The lowest calculated mode is 76i cm⁻¹ at Γ. It has 86% of its kinetic energy on F. So the crystal would distort at 0 K, unless zero-point motion prevents it. Heat can make such a structure stable, which harmonic phonons can't show.", "The optical frequencies at Γ are without the shift of the longitudinal modes, which takes none above the highest.", "The sums over the modes don't count as values, since they need every mode to be real. With every imaginary mode, which is 0.5% of all, taken as a real one of the same size, the sums over the zone give a mean frequency of 271 cm⁻¹, a zero-point energy of 50.4 meV per atom, and at 298 K an entropy of 24.9 and a heat capacity of 21.1 J/(K·mol of atoms).", "The forces are those of its calculated antiferromagnetic order at 0 K.", "Its d or f orbitals are ordered, and how its modes split depends on which of their states the search found.", "The dispersion's lines are in the reciprocal axes of the conventional cell, and run from Γ up to the wave that doubles the primitive cell. A point with * is interpolated, which is least sure for the lowest branches, and can make a real mode imaginary, or an imaginary one real. At ζ = 0 the longitudinal modes have their shift for that direction.", "The remaining notes are on the crystal's structure and ground state.", "The crystal's relaxation began in space group P-31c with 18 atoms in the primitive cell, and didn't keep that symmetry."]}, "run_times": {"this_property": ["Our DFT code, r²SCAN+U single point, 134 runs (spin-polarised): from 26 s (18 atoms, 128 k-points) to 3.8 min (36 atoms, 64 k-points) on 16 vCPUs, summing to 3.4 h.", "Our DFT code, PBEsol+U single point, 4 runs (18 atoms, spin-polarised): from 11 s (24 k-points, light settings) to 20 s (48 k-points) on 4 vCPUs (AMD EPYC), summing to 61 s.", "Our DFT code, PBEsol+U search for the lowest filling of the orbitals, 2 runs (18 atoms, 16 k-points, spin-polarised, light settings): 12 to 47 s each on 4 vCPUs (AMD EPYC).", "Our DFT code, PBEsol+U relaxation, 2 runs (18 atoms, spin-polarised): 13 s (48 k-points, 9 steps) and 26 s (180 k-points, 2 steps) on 16 vCPUs (AMD EPYC).", "Our DFT code, PBEsol+U single point with band energies, 2 runs (18 atoms, 180 k-points, spin-polarised): 19 s (bands at 11 k-points) and 29 s (bands at 80 k-points) on 16 vCPUs (AMD EPYC).", "Our DFT code, PBEsol+U DFPT permittivity and Born charges with their ground state (18 atoms, 75 k-points, 144-point k-mesh for the field's response in a reduced basis, spin-polarised): 4.8 min on 16 vCPUs (AMD EPYC).", "phonopy, phonon spectrum and thermal properties from given force constants (18 atoms): 5 s on 4 vCPUs (AMD EPYC).", "phonopy, phonon spectrum and thermal properties from given force constants (18 atoms): 55 s on 1 vCPU (Intel Xeon).", "phonopy, phonon density of states from given force constants (18 atoms): 17 s on 1 vCPU (Intel Xeon).", "phonopy, phonon dispersion from given force constants (18 atoms): 1 s on 1 vCPU (Intel Xeon).", "Together these used 57 vCPU-hours."]}}